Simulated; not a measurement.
{"formula": "Yb3Co4Ge13", "space_group": "Pm-3n", "property": "Bader charges", "method": {"name": "r²SCAN, with Bader's analysis of the density", "program": "our DFT code", "known_error": "In our tests on over 100 crystals, our DFT code's and VASP's mean charges of an element differed by 0.01 e in the median, and by about 0.3 e at most, in perchlorates, where our DFT code's match a calculation with all the electrons."}, "notes": ["A Bader charge is not an oxidation state: in a salt it's usually smaller, and in an alloy it also counts how the atoms share the space.", "Our own script averages the atoms' charges, and gives any maximum of the density on a bond between two like atoms of a non-metal or metalloid to those atoms.", "Electrons between the atoms, as in an electride, count as an atom's unless the density has a maximum there.", "The values leave out spin–orbit coupling.", "The remaining notes are on the crystal's structure and ground state.", "r²SCAN binds trivalent Yb too weakly, by about 0.6 eV for each Yb atom beyond its usual error, and divalent YbCl₂ by 0.4, in our tests against measurement. It also puts Yb's filled 4f levels too high, which narrows the gap of a compound of divalent Yb or closes it. r²SCAN puts the magnetic metals Cr, Fe and Co too low in energy beside many of their compounds, so one that has been made can seem unstable, most of all where that element is among its competing phases."], "caution": "The crystal's structure or ground state is in some doubt; see the notes after the results.", "values": {"mean_charges_e": {"Yb": 1.41, "Co": -0.42, "Ge": -0.2}, "mean_basin_volumes_Å3": {"Yb": 14.6, "Co": 12.9, "Ge": 18.0}}, "structure": {"cell": {"a": 8.7}, "sites": [["Yb", "6c", 0.25, 0, 0.5], ["Co", "8e", 0.25, 0.25, 0.25], ["Ge", "2a", 0, 0, 0], ["Ge", "24k", 0, 0.1525, 0.3011]], "relaxed_in": "r²SCAN", "starting_structure": "a calculated one from the Materials Project"}, "ground_state": {"method": "r²SCAN", "program": "our DFT code", "energy_above_hull_meV_per_atom": 56, "magnetic_order": "none"}, "notes_on_the_results": {"notes": ["The remaining notes are on the crystal's structure and ground state.", "Spin–orbit coupling takes the ground state's density of states at the Fermi level from 0.60 to 0.89 per eV per atom. So large a change may come from a sharp peak, and is then unreliable."]}, "run_times": {"this_property": ["Our DFT code, r²SCAN single point with Bader charges (40 atoms, 128 k-points): 43 s on 16 vCPUs (AMD EPYC)."]}}